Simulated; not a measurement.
{"formula": "Y6OsBr10", "space_group": "P-1", "property": "Mössbauer parameters", "of": {"nucleus": "189Os"}, "method": {"name": "r²SCAN+rVV10", "program": "dft", "known_error": "In our tests its isomer shifts missed 5 measured ones by 0.18 mm/s on average, of a range of 5.3."}, "notes": ["The parameters are for atoms at rest. They are calculated with harder PAW data than usual. Velocities are for the γ ray of 36.2 keV. The coupling is eQVzz, for the ground level's tabulated quadrupole moment Q of +860 mb (Stone, IAEA, INDC(NDS)-0833, 2021).", "The isomer shift is against a source of ¹⁸⁹Ir, from the density at the nucleus by a straight line that is fitted to the measured shifts of 5 sites. So few sites, none of them in an alloy, make the known error itself unsure, and three of them are complex ions, which we calculated in salts of our own choice. We haven't compared this nucleus's calculated couplings with measured ones.", "Spin–orbit coupling is left out, which can move the gradients at and beside Os. In our tests it moved some heavy elements' by next to nothing, and Bi's in Bi₂Se₃ by over half."], "caution": "The crystal's structure or ground state is in some doubt; see the notes after the results.", "values": {"sites": {"Os": {"isomer_shift_mm_per_s": -3.0}}}, "structure": {"cell": {"a": 7.271, "b": 8.917, "c": 9.176, "alpha": 108.73, "beta": 97.29, "gamma": 105.91}, "sites": [["Y", "2i", 0.0257, 0.7087, 0.9113], ["Y", "2i", 0.1257, 0.0457, 0.7433], ["Y", "2i", 0.3788, 0.1476, 0.1871], ["Os", "1a", 0, 0, 0], ["Br", "2i", 0.0903, 0.372, 0.8229], ["Br", "2i", 0.1962, 0.73, 0.642], ["Br", "2i", 0.267, 0.0876, 0.4639], ["Br", "2i", 0.3636, 0.4702, 0.2792], ["Br", "2i", 0.4452, 0.8176, 0.087]], "relaxed_in": "r²SCAN+rVV10", "starting_structure": "a guess, made by putting other elements into another crystal's structure, and relaxing or resizing it with learned potentials"}, "ground_state": {"method": "r²SCAN+rVV10", "program": "dft", "energy_above_hull_meV_per_atom": 3, "magnetic_order": "none"}, "notes_on_the_results": {"notes": ["By Löwdin's projections, Os's d orbitals hold 7.14 electrons, and dxy + dx²−y² − (dxz + dyz)/2 − dz² is −0.03, with z along the axis of Vzz. These counts move charge from anions to cations, so they compare only between sites with like neighbours, and to about 0.03 electron. A positive imbalance makes Vzz more positive, but uneven p orbitals, which aren't counted, often outweigh it.", "The remaining notes are on the crystal's structure and ground state.", "In r²SCAN+rVV10, a gap as narrow as this crystal's is often half the real one, or less."]}, "run_times": {"this_property": ["r²SCAN+rVV10 single point with electric field gradients (17 atoms, 80 k-points, 800 eV cutoff): 86 s on 16 vCPUs (Intel Xeon).", "r²SCAN+rVV10 single point (17 atoms, 80 k-points): 34 s on 16 vCPUs (Intel Xeon).", "Together these used 32 vCPU-minutes."]}}